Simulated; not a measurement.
{"formula": "BiSI", "space_group": "Pnma", "property": "relaxed structure and ground state", "method": {"name": "r²SCAN0", "program": "dft", "in_general": "The crystal is relaxed with density functional theory in a plane-wave PAW code, using r²SCAN0, a hybrid of r²SCAN with a quarter of exact exchange, with spin. DFT starts from a learned potential's guess (PET-MAD or PET-OMat) where that lies near the starting structure, and from the starting structure too where the guess goes far. A few collinear magnetic orders are tried wherever a moment survives, and the relaxation keeps the starting symmetry unless such an order lowers it. All this is at 0 K, for perfectly ordered crystals, without zero-point energy, spin–orbit coupling, a Hubbard U or long-range dispersion forces. Here r²SCAN relaxes each crystal first and searches its magnetic orders. r²SCAN0 then relaxes it again on a coarser k-mesh, and its energy is corrected to the usual mesh by the change that r²SCAN shows between the two. In HSE06, where we tested it, that leaves an error of about 2 meV per atom in an insulator, and up to 20 in a metal. Where both functionals give a crystal no moments and a gap of over 0.15 eV, and r²SCAN shows that the coarser mesh displaces its structure, that is corrected in the same way.", "caveats": ["Spin–orbit coupling, which is left out, may narrow this gap. In our tests on 266 insulators with bismuth, pooled over methods from PBE and r²SCAN to hybrids and G₀W₀, it took 0.45 eV off the gap in the median, and up to 1.7."]}, "values": {"volume_Å3_per_atom": 32.43, "density_g_per_cm3": 6.28, "formation_energy_eV_per_atom": -0.475, "band_gap_eV": 3.46, "least_direct_gap_eV": 3.5, "magnetic_order": "none"}, "structure": {"cell": {"a": 8.755, "b": 4.181, "c": 10.632}, "sites": [["Bi", "4c", 0.1175, 0.25, 0.1235], ["S", "4c", 0.3432, 0.25, 0.4591], ["I", "4c", 0.5152, 0.25, 0.8219]], "relaxed_in": "r²SCAN0", "starting_structure": "a measured one from the Crystallography Open Database", "before_relaxation": {"space_group": "Pnma", "cell": {"a": 8.46, "b": 4.14, "c": 10.15}, "sites": [["Bi", "4c", 0.13, 0.25, 0.127], ["S", "4c", 0.325, 0.25, 0.46], ["I", "4c", 0.48, 0.25, 0.82]]}}, "measured": ["Measured at an unlisted temperature: a = 8.460 Å, b = 4.140 Å and c = 10.150 Å (Dönges, Zeitschrift für anorganische und allgemeine Chemie 263, 112, 1950; COD 1535800). The relaxed volume is 9.5% larger. In the measured cell, the relaxed fractional coordinates put every atom within 0.30 Å of its measured place."], "notes_on_the_results": {"notes": ["Relaxed BiSI: space group Pnma, 12 atoms in the primitive cell, 32.43 Å³ per atom, 6.28 g/cm³", "Neighbours: Bi has 3 S (1 at 2.56 and 2 at 2.75 Å) and 2 I at 3.19 Å. S has 3 Bi (1 at 2.56 and 2 at 2.75 Å). I has 2 Bi at 3.19 Å (82° apart). The shortest Bi–Bi distance is 3.94 Å.", "The strongest bonds, judged by their lengths, form chains, and the shortest contact between those is S–I at 3.70 Å.", "DFT ends in this structure both from the starting structure and from a learned potential's guess.", "Formation energy: −0.475 eV per atom, from rhombohedral Bi (space group R-3m), orthorhombic S₈ (space group Fddd) and solid I₂ (space group Cmce).", "Magnetism: no moments.", "r²SCAN had relaxed the crystal to 32.75 Å³ per atom.", "Band gap (r²SCAN0): 3.46 eV, indirect, from a point near k = (0.42, 0.17, 0) to a point near k = (0.24, 0, 0.41). The least direct gap is 3.50 eV, at a point near k = (0.22, 0, 0.35). Spin–orbit coupling, which is left out, may narrow this gap. In our tests on 266 insulators with bismuth, pooled over methods from PBE and r²SCAN to hybrids and G₀W₀, it took 0.45 eV off the gap in the median, and up to 1.7. On this structure r²SCAN's gap is 2.22 eV, from a point near k = (0.33, 0, 0.11) to a point near k = (0.24, 0, 0.41), and its least direct gap is 2.24 eV. Here k is in the reciprocal axes of the conventional cell."]}, "run_times": {"this_calculation": ["r²SCAN single point, 4 runs (12 atoms): from 7 s (20 k-points) to 20 s (36 k-points, spin-polarised) on 4 vCPUs (Intel Xeon), summing to 59 s.", "r²SCAN relaxation, 3 runs (12 atoms): from 15 s (16 k-points, 6 steps) to 53 s (36 k-points, 9 steps) on 4 vCPUs (Intel Xeon), summing to 87 s.", "r²SCAN relaxation (12 atoms, 108 k-points, 2 steps): 17 s on 16 vCPUs (Intel Xeon).", "r²SCAN0 relaxation (12 atoms, 20 k-points, 6 steps): 54 s on 16 vCPUs (AMD EPYC).", "r²SCAN single point with band energies, 2 runs (12 atoms, 36 k-points): 7 s (bands at 49 k-points) and 31 s (bands at 68 k-points) on 16 vCPUs.", "r²SCAN single point with band energies, 2 runs (12 atoms, 36 k-points): 12 s (bands at 10 k-points) and 19 s (bands at 36 k-points) on 4 vCPUs (Intel Xeon).", "r²SCAN0 single point with band energies (12 atoms, 32 k-points, bands at 6 k-points): 41 s on 16 vCPUs (AMD EPYC).", "Together these used 52 vCPU-minutes."]}}